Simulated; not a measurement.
{"formula": "Hg2Ni2OF6", "space_group": "Fd-3m", "property": "electronic permittivity and Born charges", "method": {"name": "HSE06 perturbation theory, with the ions held, on the structure from r²SCAN+U (U = 2.4 eV on Ni), in its magnetic order and averaged over that order's domains", "program": "dft", "known_error": "In our tests of HSE06 on 15 magnetic insulators, beside four in which it gave no value or didn't finish, the electronic permittivity was typically 6% from the measured one, and no crystal's mean error was much over 10%, except in two compounds of Eu, whose values were 20 and 51% too high."}, "notes": ["The indices and the reflectance, at normal incidence, hold well below the gap and above the vibrations, and the polarisability is by Clausius and Mossotti's relation.", "Tensors have x along a and y in the plane of a and b, and a Born tensor is that of the atom at its site's listed position, with a row for each direction of the field.", "The structure's stability wasn't tested in HSE06.", "The values leave out spin–orbit coupling.", "The remaining notes are on the crystal's structure and ground state.", "In our tests on five chlorides and bromides, the gap in r²SCAN with a U was up to 1.5 eV too narrow. We have tested no fluoride, whose gap may be several eV too narrow.", "With spin–orbit coupling a gap in r²SCAN+U is usually too narrow, so it needn't be nearer the real one than the gap without.", "r²SCAN+U can choose the wrong magnetic order, or give one to a crystal that really has none."], "caution": "Some of these results are doubtful; see the notes after them.", "values": {"electronic_permittivity": 3.22, "refractive_index": 1.79, "principal_refractive_indices": [1.793, 1.793, 1.793], "birefringence": 0.0, "reflectance_below_the_gap": 0.081, "electronic_polarisability_Å3_per_formula_unit": 14.1, "electronic_permittivity_tensor": [[3.22, 0, 0], [0, 3.22, 0], [0, 0, 3.22]], "born_charges_e": [{"site": "Hg", "mean": 2.43, "tensor": [[2.43, 0.38, 0.38], [0.38, 2.43, 0.38], [0.38, 0.38, 2.43]]}, {"site": "Ni", "mean": 2.18, "tensor": [[2.18, -0.2, -0.2], [-0.2, 2.18, -0.2], [-0.2, -0.2, 2.18]]}, {"site": "O", "mean": -1.81}, {"site": "F", "mean": -1.24, "tensor": [[-1.21, 0, 0], [0, -1.25, -0.18], [0, -0.18, -1.25]]}]}, "structure": {"origin_choice": 2, "cell": {"a": 10.363}, "sites": [["Hg", "16c", 0, 0, 0], ["Ni", "16d", 0.5, 0.5, 0.5], ["O", "8a", 0.125, 0.125, 0.125], ["F", "48f", 0.426, 0.125, 0.125]], "relaxed_in": "r²SCAN+U (U = 2.4 eV on Ni)", "starting_structure": "a measured one from the Crystallography Open Database"}, "ground_state": {"method": "r²SCAN+U", "program": "dft", "energy_above_hull_meV_per_atom": 0, "magnetic_order": "antiferromagnetic"}, "notes_on_the_results": {"notes": ["Where the gap without exact exchange is narrow or closed, as it is here, HSE06's electronic permittivity can be far off."]}, "run_times": {"this_property": ["HSE06 single point (22 atoms, 3×3×3 k-mesh, spin-polarised): 55 s on 16 vCPUs (Intel Xeon).", "HSE06 DFPT permittivity and Born charges with their ground state (22 atoms, 3×3×3 k-mesh, further k-points of its own for the field's response, spin-polarised): 19 min on 32 vCPUs (Intel Xeon).", "Together these used 10 vCPU-hours."]}}